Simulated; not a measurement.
{"material": "amorphous SiO₂/largely crystalline HfO₂ with an oxide layer of 75% Gd and 25% Lu", "family": "dipole layers between amorphous silica and largely crystalline hafnia", "design": {"dopant": "Gd", "codopant": "Lu", "share": 25}, "added_cations_1e14_per_cm2": {"Gd": 5.44, "Lu": 1.81}, "method": "Learned potentials made this structure. NEP89 quenched the two films, and PET-MAD relaxed them, and then, with every mass set to 25 u, melted the middle of the stack at 5000 K, held it at 3200 K for 4.5 ps, cooled it to 1400 K in 9 ps and then to 100 K, and relaxed it. r²SCAN in VASP at 420 eV (PAW, Γ point, dipole correction) then relaxed it for up to 12 steps, towards 0.12 eV/Å. Atoms tagged 0 stayed where the potentials put them, and those tagged 2 moved as one body. A threshold shift is the vacuum step of a blank, which is the same stack with a layer of HfO₂, less this stack's. The learned potential is poor for open 4f shells, so it melted Y in place of Gd, and only the DFT relaxation tells the two apart. There Gd is trivalent, with its 4f electrons held in the core, so their levels are left out of the gap. Our DFT code has no PAW file of Eu, Gd or Yb with 4f in the core, so VASP calculated these cells. The undoped ones are our DFT code's.", "check_against_measurements": "This method missed its check: for six elements, differences between mean shifts were 0.32 V off, where 0.25 was allowed and predicting no change gives 0.44. That supports a large change's direction, and not its size. The other quantities are unchecked. Measured with Gd alone, in other stacks: about −0.35 V from a cap of unknown dose, though +0.11 V without the gate's silicon overlayer (Caraveo-Frescas et al., Applied Physics Letters, 2012). No measured shift was compared for Lu.", "limits": "There is no silicon channel, gate metal or fixed charge, and the layer was put at the interface by hand. The potentials have no explicit long-range electrostatics. PET-MAD's energies favour large dipoles more than r²SCAN's do, so it probably exaggerates differences between layers. The slab's free faces can set its gap. The melt's height is fixed by an assumed volume for each oxide, which the added thickness mostly repeats.", "note": "This is one small glass. Its step scatters from glass to glass by 0.6 to 1.2 V, depending on the layer, so only the mean of many is a prediction. A state's shares are of its weight inside VASP's PAW spheres, and another division would give other shares.", "zero_of_the_shifts": "The blank only adds HfO₂ to HfO₂, which should shift nothing, yet its vacuum step lies 0.26 ± 0.05 V from that of the stack with no layer, for an unknown cause. So the zero of these shifts is unsure by about that much, and those from the blank were mostly more negative than the measured ones.", "threshold_shift_of_all_cells_V": {"mean": -0.464, "standard_error": 0.085, "cells": 128, "mean_from_the_stack_with_no_layer": -0.2}, "r2SCAN": {"vacuum_step_hafnia_less_silica_eV": -1.582, "slab_gap_eV": 4.287, "highest_filled_state_shares": {"Si": 0.01, "O": 0.95, "Hf": 0.0, "Lu": 0.01, "Gd": 0.02}, "lowest_empty_state_shares": {"Si": 0.0, "O": 0.15, "Hf": 0.84, "Lu": 0.0, "Gd": 0.01}, "threshold_shift_V": -0.196, "largest_force_left_eV_per_angstrom": 0.422, "dopants": {"Gd": {"effective_coordination_number": 5.16, "oxygen_bond_angstrom": 2.286, "share_of_its_oxygens_on_Si": 0.5, "share_of_its_oxygens_on_Hf": 0.62}, "Lu": {"effective_coordination_number": 4.63, "oxygen_bond_angstrom": 2.151, "share_of_its_oxygens_on_Si": 0.89, "share_of_its_oxygens_on_Hf": 0.22}}, "Si_O_Si_bridges": 39, "oxygens_on_one_Si": 18, "O_O_bonds": 0}, "structure_from_the_learned_potentials": {"cell_angstrom": [10.5, 10.5, 29.0], "elements": "Si O O Si O O O O O O O O O O Si O O O O Si O Si O Si O O O Si O O Si O Si Si O O O O O Si O O Si Si Si Si Si O O O O O O Si Si O O O Si Si Si Si O O O O O O Si Si O O O O O Hf O O Hf Hf O O O Hf Hf O Hf O Hf O O Hf O O O O O O O O O O Hf Hf O Hf O Hf Hf Hf O O Hf O O O O O O O O Hf O O O O O O Hf O O Hf O Hf Hf O Hf O Hf Hf Hf O O O O Lu O O Gd O Gd O O O O Gd O O O Gd O Gd Gd Lu", "tags": "01100000110010110111111101010010011001101110101111100110110000110000011012222112121222122211122222122121112111112111221112112121122211112221212211111111111111111111", "positions_angstrom": [[5.218, 5.362, 7.836], [2.993, 6.568, 13.982], [8.443, 3.588, 9.241], [4.324, 3.213, 5.947], [1.137, 1.319, 5.763], [6.629, 0.207, 5.965], [0.399, 10.289, 7.917], [4.559, 6.758, 7.277], [0.509, 4.312, 9.405], [4.842, 2.531, 11.28], [2.836, 3.386, 5.305], [2.194, 7.564, 6.493], [0.89, 8.637, 9.996], [7.838, 1.337, 8.083], [1.095, 2.831, 9.118], [9.036, 6.029, 9.839], [4.456, 1.588, 6.076], [8.928, 9.132, 9.379], [7.666, 9.61, 13.013], [5.665, 1.408, 15.619], [5.378, 5.845, 9.423], [4.429, 9.768, 9.237], [3.8, 0.209, 10.39], [1.522, 10.014, 16.497], [0.028, 6.51, 5.345], [7.148, 1.297, 16.203], [10.154, 7.907, 7.498], [9.454, 8.404, 15.778], [5.563, 3.87, 5.071], [4.366, 4.037, 7.37], [3.466, 1.674, 11.003], [4.326, 9.26, 6.124], [7.028, 4.199, 5.773], [9.492, 4.822, 8.957], [10.247, 7.323, 12.109], [3.38, 8.829, 8.489], [7.637, 2.713, 5.981], [5.483, 8.7, 9.927], [4.41, 4.184, 13.342], [1.472, 2.885, 6.042], [4.4, 8.701, 13.405], [10.159, 9.917, 11.985], [9.201, 10.153, 13.31], [0.607, 7.782, 6.175], [3.324, 7.612, 12.796], [0.201, 0.11, 6.296], [0.565, 8.576, 11.604], [6.723, 7.157, 11.419], [3.258, 1.56, 12.699], [9.758, 9.039, 14.356], [4.76, 2.276, 16.672], [1.792, 2.91, 7.633], [9.182, 0.542, 5.984], [5.388, 7.07, 10.542], [8.65, 1.977, 9.36], [9.522, 5.233, 7.394], [8.012, 1.236, 10.617], [2.273, 2.37, 10.185], [10.381, 8.952, 8.73], [7.81, 1.194, 6.481], [5.103, 0.162, 6.517], [3.623, 8.076, 7.064], [10.305, 1.852, 9.27], [9.225, 2.111, 17.957], [5.194, 0.178, 8.125], [0.514, 9.245, 5.46], [6.644, 5.122, 7.068], [0.252, 3.848, 5.568], [9.777, 5.136, 5.807], [4.63, 2.697, 12.927], [2.047, 8.65, 12.434], [8.309, 4.967, 5.085], [0.175, 4.645, 20.281], [5.435, 8.514, 22.104], [5.436, 5.795, 21.92], [1.938, 7.049, 23.502], [1.937, 5.796, 21.92], [7.19, 9.778, 20.247], [8.903, 5.978, 19.798], [5.433, 1.794, 23.493], [9.083, 7.472, 18.381], [3.683, 0.501, 23.858], [1.814, 7.429, 18.026], [7.184, 9.632, 22.39], [0.185, 4.386, 22.407], [1.932, 3.269, 22.111], [3.813, 8.329, 17.688], [7.182, 2.941, 23.927], [8.932, 1.794, 23.496], [8.935, 3.272, 22.115], [8.85, 4.777, 13.314], [3.568, 3.424, 17.859], [0.189, 1.956, 20.059], [7.184, 8.196, 23.924], [1.928, 0.545, 21.907], [8.939, 5.8, 21.926], [8.932, 0.547, 21.907], [1.937, 8.516, 22.103], [0.294, 7.13, 20.155], [0.182, 2.94, 23.929], [5.433, 0.543, 21.906], [0.341, 9.944, 20.285], [3.685, 4.384, 22.4], [2.047, 0.91, 19.757], [8.992, 4.695, 18.318], [5.415, 5.696, 19.82], [3.686, 8.197, 23.922], [2.026, 6.068, 19.755], [5.361, 0.46, 19.802], [0.161, 3.434, 18.62], [5.32, 4.513, 18.21], [3.578, 4.657, 20.236], [5.436, 7.048, 23.503], [7.021, 1.709, 19.512], [1.71, 4.832, 18.19], [3.584, 9.964, 20.27], [7.182, 0.499, 23.863], [3.688, 5.752, 23.875], [7.57, 3.865, 15.904], [1.847, 2.307, 18.166], [6.885, 6.492, 14.627], [3.686, 9.632, 22.386], [7.204, 4.642, 20.275], [3.279, 4.586, 16.208], [7.186, 5.752, 23.88], [4.892, 7.434, 16.388], [8.936, 8.518, 22.112], [3.97, 1.865, 19.406], [8.911, 0.905, 19.772], [5.435, 3.268, 22.108], [0.193, 5.753, 23.883], [1.932, 1.794, 23.494], [4.982, 10.433, 15.366], [7.401, 8.724, 18.433], [8.534, 5.35, 15.078], [9.021, 9.947, 18.48], [0.187, 9.634, 22.388], [0.18, 0.499, 23.863], [8.938, 7.051, 23.508], [0.222, 8.607, 18.805], [7.184, 4.386, 22.405], [1.856, 10.132, 18.111], [3.683, 2.942, 23.924], [0.19, 8.197, 23.922], [5.551, 1.965, 14.04], [8.594, 6.175, 11.788], [0.11, 9.165, 16.68], [9.878, 6.847, 15.714], [4.762, 5.535, 14.964], [7.927, 8.692, 16.29], [6.285, 8.639, 14.67], [3.933, 7.06, 19.313], [2.692, 9.007, 15.979], [4.007, 7.006, 11.424], [5.438, 9.544, 18.248], [9.158, 2.217, 15.642], [6.906, 7.058, 19.446], [1.514, 0.688, 15.443], [9.293, 1.116, 13.878], [7.196, 3.333, 18.022], [10.367, 4.161, 15.899], [7.547, 9.682, 10.756], [1.376, 5.67, 16.107], [3.167, 10.336, 14.196]]}, "structure_after_r2SCAN": {"cell_angstrom": [10.5, 10.5, 29.0], "elements": "Si O O Si O O O O O O O O O O Si O O O O Si O Si O Si O O O Si O O Si O Si Si O O O O O Si O O Si Si Si Si Si O O O O O O Si Si O O O Si Si Si Si O O O O O O Si Si O O O O O Hf O O Hf Hf O O O Hf Hf O Hf O Hf O O Hf O O O O O O O O O O Hf Hf O Hf O Hf Hf Hf O O Hf O O O O O O O O Hf O O O O O O Hf O O Hf O Hf Hf O Hf O Hf Hf Hf O O O O Lu O O Gd O Gd O O O O Gd O O O Gd O Gd Gd Lu", "tags": "01100000110010110111111101010010011001101110101111100110110000110000011012222112121222122211122222122121112111112111221112112121122211112221212211111111111111111111", "positions_angstrom": [[5.218, 5.362, 7.836], [3.233, 6.78, 13.887], [8.412, 3.649, 9.178], [4.324, 3.213, 5.947], [1.137, 1.319, 5.763], [6.629, 0.207, 5.965], [0.399, 10.289, 7.917], [4.559, 6.758, 7.277], [0.486, 4.375, 9.408], [4.98, 2.794, 10.842], [2.836, 3.386, 5.305], [2.194, 7.564, 6.493], [0.958, 8.497, 9.877], [7.838, 1.337, 8.083], [1.07, 2.902, 9.089], [8.983, 6.022, 9.973], [4.456, 1.588, 6.076], [8.948, 9.131, 9.388], [7.902, 9.886, 12.647], [5.946, 1.75, 15.122], [5.432, 5.825, 9.404], [4.409, 9.778, 9.225], [3.894, 0.319, 10.371], [1.795, 10.401, 15.999], [0.028, 6.51, 5.345], [7.486, 1.566, 15.507], [10.154, 7.907, 7.498], [9.735, 8.845, 15.322], [5.563, 3.87, 5.071], [4.366, 4.037, 7.37], [3.609, 1.883, 10.789], [4.326, 9.26, 6.124], [7.028, 4.199, 5.773], [9.462, 4.895, 8.983], [10.244, 7.52, 12.114], [3.38, 8.829, 8.489], [7.637, 2.713, 5.981], [5.451, 8.674, 9.85], [4.868, 4.622, 12.861], [1.472, 2.885, 6.042], [4.58, 8.913, 13.005], [10.464, 10.122, 11.61], [9.415, 10.553, 12.789], [0.607, 7.782, 6.175], [3.472, 7.742, 12.628], [0.201, 0.11, 6.296], [0.672, 8.642, 11.478], [6.734, 7.208, 11.401], [3.541, 1.959, 12.48], [10.012, 9.663, 14.006], [5.207, 2.62, 16.308], [1.792, 2.91, 7.633], [9.182, 0.542, 5.984], [5.426, 7.059, 10.49], [8.653, 2.058, 9.324], [9.522, 5.233, 7.394], [8.046, 1.353, 10.611], [2.293, 2.451, 10.096], [10.381, 8.952, 8.73], [7.81, 1.194, 6.481], [5.103, 0.162, 6.517], [3.623, 8.076, 7.064], [10.295, 1.911, 9.214], [9.351, 2.6, 17.393], [5.194, 0.178, 8.125], [0.514, 9.245, 5.46], [6.644, 5.122, 7.068], [0.252, 3.848, 5.568], [9.777, 5.136, 5.807], [4.93, 3.1, 12.495], [2.157, 8.729, 12.284], [8.309, 4.967, 5.085], [0.291, 5.044, 19.568], [5.656, 8.945, 21.496], [5.657, 6.226, 21.312], [2.159, 7.48, 22.893], [2.158, 6.227, 21.312], [7.354, 10.152, 19.684], [9.149, 6.386, 19.182], [5.654, 2.225, 22.885], [9.337, 7.931, 17.889], [3.904, 0.932, 23.25], [2.09, 7.84, 17.513], [7.405, 10.063, 21.782], [0.406, 4.818, 21.799], [2.153, 3.7, 21.503], [4.084, 8.715, 17.168], [7.402, 3.372, 23.319], [9.152, 2.225, 22.888], [9.155, 3.703, 21.506], [9.218, 4.842, 13.508], [3.791, 3.794, 17.41], [0.43, 2.393, 19.388], [7.404, 8.627, 23.315], [2.149, 0.977, 21.298], [9.159, 6.231, 21.318], [9.152, 0.978, 21.299], [2.157, 8.947, 21.495], [0.555, 7.526, 19.606], [0.403, 3.372, 23.321], [5.654, 0.974, 21.298], [0.59, 10.392, 19.719], [3.905, 4.815, 21.792], [2.252, 1.354, 19.184], [9.08, 5.289, 17.52], [5.646, 6.159, 19.231], [3.907, 8.629, 23.314], [2.291, 6.492, 19.174], [5.578, 0.84, 19.218], [0.376, 3.885, 17.824], [5.483, 5.05, 17.575], [3.844, 5.068, 19.668], [5.656, 7.479, 22.894], [7.246, 2.078, 19.042], [2.111, 5.228, 17.66], [3.826, 10.367, 19.692], [7.402, 0.93, 23.254], [3.909, 6.184, 23.266], [7.416, 4.395, 15.463], [2.066, 2.706, 17.564], [7.432, 6.866, 14.194], [3.906, 10.063, 21.778], [7.429, 5.048, 19.657], [3.568, 4.676, 15.644], [7.406, 6.184, 23.272], [5.179, 7.714, 15.946], [9.156, 8.95, 21.504], [4.176, 2.273, 18.889], [9.183, 1.373, 19.182], [5.656, 3.699, 21.5], [0.414, 6.184, 23.275], [2.152, 2.225, 22.886], [5.179, 10.831, 14.823], [7.652, 9.152, 17.91], [8.859, 5.77, 15.17], [9.258, 10.369, 17.971], [0.407, 10.065, 21.78], [0.401, 0.93, 23.255], [9.158, 7.482, 22.9], [0.492, 9.018, 18.299], [7.405, 4.817, 21.797], [2.161, 10.537, 17.593], [3.903, 3.373, 23.315], [0.41, 8.628, 23.314], [5.902, 2.413, 13.591], [8.626, 6.273, 11.955], [0.38, 9.595, 16.241], [10.259, 7.313, 15.26], [5.391, 5.54, 14.809], [8.194, 9.041, 15.828], [6.51, 8.931, 14.227], [4.17, 7.498, 18.812], [2.948, 9.352, 15.493], [3.999, 7.01, 11.267], [5.689, 9.95, 17.646], [9.218, 2.772, 14.797], [7.138, 7.464, 18.854], [1.821, 1.025, 14.895], [9.487, 1.597, 13.104], [7.324, 3.72, 17.582], [10.69, 4.482, 15.772], [7.388, 9.825, 10.482], [1.847, 6.04, 15.526], [3.383, 10.596, 13.702]]}, "run_times": ["melt and quench of 2 cells with the learned potential PET-MAD, 64 runs (164 atoms): 1,991 to 5,593 s each on 4 vCPUs (AMD EPYC, Intel Xeon).", "r²SCAN relaxation in VASP, 128 runs (164 atoms): 2,190 to 6,919 s each on 16 vCPUs (AMD EPYC, Intel Xeon).", "a step, with no result as it stopped with an error, 8 runs: 3,705 to 4,633 s each on 16 vCPUs (AMD EPYC, Intel Xeon)."]}